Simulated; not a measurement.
{"formula": "Mo2CrRh9", "space_group": "P4/mmm", "property": "magnetocrystalline anisotropy and orbital moments", "method": {"name": "r²SCAN with spin–orbit coupling, in the projected form, by second variation, summed by tetrahedra", "program": "dft", "known_error": "On 20 ferromagnetic metals in our tests, given their measured structures and orders, it had the measured easy direction for 16 and the anisotropy constant within a factor of two for 10, but another order can reverse its sign. r²SCAN has no unique form for spins that can tilt. On 60 random magnets with small cells, in the DFT code but with smearing, older PAW data and coarser k-meshes, the spin–orbit part in its multicollinear form, which we trust less, differed from the projected form's by a median of 21%, and had the other sign for 6. In the projected form, second variation came within 10% of self-consistent runs for 56 of the 58 of those that had both."}, "notes": ["The anisotropy is for 0 K, and includes the dipolar energy. We haven't tested the orbital moments against measurements.", "An element's sites are numbered as they come in the structure.", "The remaining notes are on the crystal's structure and ground state.", "r²SCAN puts the magnetic metals Cr, Fe and Co too low in energy beside many of their compounds, so one that has been made can seem unstable, most of all where that element is among its competing phases.", "r²SCAN can give a metal moments that are too large, or that the real one lacks, and can choose the wrong order."], "caution": "The crystal's structure or ground state is in some doubt; see the notes after the results.", "structure": {"cell": {"a": 3.823, "c": 11.44}, "sites": [["Mo", "2g", 0, 0, 0.328], ["Cr", "1a", 0, 0, 0], ["Rh", "1c", 0.5, 0.5, 0], ["Rh", "2e", 0, 0.5, 0.5], ["Rh", "2h", 0.5, 0.5, 0.3344], ["Rh", "4i", 0, 0.5, 0.1692]], "relaxed_in": "r²SCAN", "starting_structure": "a calculated one from the Alexandria database"}, "values": {"anisotropy_constant_MJ_per_m3": 0.17, "anisotropy_energy_meV_per_magnetic_atom": 0.18, "easy_axis": "c", "direction_is_clear_of_the_k_point_error": true, "spin_magnetisation_T": 0.19, "orbital_moments_μB": {"spins along c": {"Mo": -0.011, "Cr": 0.01, "Rh1": 0.034, "Rh3": 0.0, "Rh4": 0.014}, "spins along a": {"Mo": -0.009, "Cr": 0.001, "Rh1": 0.027, "Rh3": 0.003, "Rh4": 0.015}}}, "ground_state": {"method": "r²SCAN", "program": "dft", "energy_above_hull_meV_per_atom": 23, "magnetic_order": "ferromagnetic", "kind_of_order_is_decided_in_this_method": false}, "notes_on_the_results": {"notes": ["Spin–orbit coupling is added to the collinear state by second variation. In r²SCAN the spin moments within atomic spheres are Mo 0.14, Cr 3.00, Rh1 −0.20, Rh3 −0.04, Rh4 −0.13 μB.", "The easy axis is c. Spins at right angles to it, along a, cost 0.181 meV per magnetic atom more, so K = 0.173 MJ/m³, to within about 0.044 from the k-points and how they are summed.", "In meV per magnetic atom, the energy along a less that along c is made of +0.302 from spin–orbit coupling in second variation with smearing, −0.092 from removing the smearing and −0.030 from the dipolar fields between the atoms (without a sample's shape). Half the change in each element's spin–orbit energy is Mo +0.053, Cr −0.066, Rh +0.329. That splits what two elements cause together equally between them, and would add up to the first part if second order were exact.", "Orbital moments are means over a site's atoms, projected on orthogonalised (Löwdin) atomic orbitals, in second variation, and positive where parallel to the atom's spin.", "The anisotropy field 2|K|/M would be 2.32 T and the hardness 2.49, but no field, magnetic hardness or energy product is given as a value where μ₀M is under 0.2 T.", "The dipolar part is summed over the spin density of the run without spin–orbit coupling. It leaves out each atom's field on itself, taking an atom to be all the points that lie nearest to it. With touching spheres as the atoms, it would be −0.029 meV per magnetic atom, in place of −0.030.", "In its projected form, r²SCAN sees the spin density only along the direction that is being tested, so a tilt of the spins away from that direction has no exchange field.", "The finest k-mesh has 2,304 points. The directions' energies are summed on it by tetrahedra, which have no smearing but converge more slowly with the k-mesh. The density, the spin and orbital moments and the elements' shares have a Gaussian smearing of 0.1 eV. The PAW data and the cutoff, of 528 eV, are the defaults of the DFT code.", "The remaining notes are on the crystal's structure and ground state.", "The magnetic order is undecided, since the lowest states are too close to rank with confidence."]}, "run_times": {"this_property": ["r²SCAN single point (12 atoms, 288 k-points, spin-polarised): 12 s on 8 vCPUs (Intel Xeon).", "NumPy and SciPy, dipolar sum over the spin density: 3 s on 8 vCPUs (Intel Xeon).", "r²SCAN single point with force-theorem magnetic anisotropy, continued from the converged state (12 atoms, 288 k-points, 2,304-point k-mesh for the non-self-consistent bands, spin-polarised): 1.7 min on 8 vCPUs (Intel Xeon).", "Together these used 16 vCPU-minutes."]}}